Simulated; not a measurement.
{"formula": "ScZrSe3", "space_group": "C2/m", "property": "band gap", "method": {"name": "HSE06, without phonons or spin–orbit coupling", "program": "dft", "known_error": "In our tests HSE06 closed several narrow gaps, of up to 0.3 eV, and an optical one of 0.75 eV. A zero can also be false where the real crystal has a lower symmetry."}, "notes": ["The calculation keeps the crystal's symmetry, so it could miss a gap that needs orbitals or charges to order, or atoms to pair."], "values": {"band_gap_eV": 0.0}, "structure": {"cell": {"a": 6.598, "b": 11.564, "c": 6.606, "beta": 109.55}, "sites": [["Sc", "4g", 0, 0.1651, 0], ["Zr", "4h", 0, 0.3412, 0.5], ["Se", "4i", 0.2465, 0, 0.2463], ["Se", "8j", 0.2486, 0.1682, 0.7488]], "relaxed_in": "r²SCAN", "starting_structure": "a calculated one from the Alexandria database"}, "ground_state": {"method": "r²SCAN", "program": "dft", "energy_above_hull_meV_per_atom": 51, "band_gap_eV": 0.0, "magnetic_order": "none"}, "run_times": {"this_property": ["HSE06 single point with band energies (10 atoms, 4×4×4 k-mesh, bands at 8 k-points): 17 s on 16 vCPUs (AMD EPYC)."]}}